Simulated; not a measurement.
{"formula": "EuCrTeO6", "space_group": "P-31c", "property": "relaxed structure and formation energy", "method": {"name": "r²SCAN", "program": "dft", "known_error": "On oxides and halides in our tests, it missed measured formation enthalpies by 0.07 eV per atom and volumes by 1% on average. Its competing phases and elements may have used any of our builds. Put on one zero, their energies agreed within 0.13 meV per atom in nine of ten, but about one magnetic run in fifty ended in another state."}, "notes": ["A learned potential took the relaxation's first steps, and DFT finished it. No distortion of lower symmetry was looked for, except any that an order of spins or orbitals brings, so the crystal may be unstable against one.", "The values with spin–orbit coupling rest on a further run, with no atom moved and the spins started along c. All the others leave it out.", "The hull is built from a list of measured and predicted phases of these elements, in the same method. Most of those were relaxed by a learned potential and then loosely by DFT, which in a few left the potential's cell as it was.", "In our tests the cohesive energies of 22 transition metals missed by 0.4 eV per atom on average, and a compound carries its elements' errors in proportion.", "The relaxed crystal is itself among the listed phases, one from the Materials Project.", "r²SCAN puts Eu's filled 4f levels too high, which narrows the gap of a compound of divalent Eu or closes it, and its volume can be 5% too small. It also binds trivalent Eu too weakly, by about 0.6 eV for each Eu atom beyond its usual error, in our test against measurement.", "Beside the open 4f shell of trivalent Ce, Eu or Yb, the gap in r²SCAN usually opens at the 4f levels, and was 4 to 8 times too narrow in our tests on five oxides.", "r²SCAN can choose the wrong magnetic order, or give one to a crystal that really has none."], "caution": "Some of these results are doubtful; see the notes after them.", "structure": {"cell": {"a": 5.128, "c": 10.121}, "sites": [["Eu", "2b", 0, 0, 0], ["Cr", "2c", "1/3", "2/3", 0.25], ["Te", "2d", "2/3", "1/3", 0.25], ["O", "12i", 0.0053, 0.3721, 0.6438]], "relaxed_in": "r²SCAN", "before_relaxation": {"source": "a calculated one from the Materials Project", "space_group": "P-31c", "cell": {"a": 5.124, "c": 10.187}, "sites": [["Eu", "2b", 0, 0, 0], ["Cr", "2c", "1/3", "2/3", 0.25], ["Te", "2d", "2/3", "1/3", 0.25], ["O", "12i", 0.0051, 0.3737, 0.6445]]}}, "values": {"formation_energy_eV_per_atom": -2.166, "energy_above_hull_meV_per_atom": 0, "cohesive_energy_eV_per_atom": 4.94, "band_gap_eV": 0.07, "gap_is_direct": false, "least_direct_gap_eV": 0.09, "density_g_per_cm3": 6.16, "volume_Å3_per_atom": 12.8, "magnetic_order": "ferromagnetic", "kind_of_order_is_decided_in_this_method": false, "net_moment_μB_per_formula_unit": 9.0, "formation_energy_with_spin_orbit_eV_per_atom": -2.164, "band_gap_with_spin_orbit_eV": 0.07, "dimensions_of_bonding": 3, "is_polar": false, "nearest_neighbours_Å": {"Te–O": 1.93, "Cr–O": 1.97, "Eu–O": 2.39}, "neighbours": {"Eu": "6 O at 2.39 Å [EuO₆ octahedron, angles 87 to 93°]", "Cr": "6 O at 1.97 Å [CrO₆ octahedron, angles 80 to 95°]", "Te": "6 O at 1.93 Å [TeO₆ octahedron, angles 82 to 95°]", "O": "1 Te at 1.93 Å, 1 Cr at 1.97 Å (Te–O–Cr 99°) and 1 Eu at 2.39 Å"}, "shortest_distances_of_other_pairs_Å": {"Eu–Cr": 3.89}, "lowest_mixture_of_other_formulas": [{"formula": "Cr2TeO6", "space_group": "P4_2/mnm", "share_of_atoms": 0.5, "formation_energy_eV_per_atom": -1.886}, {"formula": "Eu2TeO6", "space_group": "P2_12_12_1", "share_of_atoms": 0.5, "formation_energy_eV_per_atom": -2.384, "structure_is_by_analogy": true}], "energy_above_that_mixture_meV_per_atom": -31}, "notes_on_the_results": {"notes": ["Through its 6 O, Eu shares corners with 6 Cr and 6 Te. Through its 6 O, Cr shares edges with 3 Te, and corners with 6 Eu. Through its 6 O, Te shares edges with 3 Cr, and corners with 6 Eu.", "The formation energy is relative to distorted bcc Eu (antiferromagnetic in r²SCAN), antiferromagnetic bcc Cr, trigonal Te and O₂ molecules.", "Learned potentials relaxed some other structures of this formula and put them higher, and DFT didn't calculate them, so one may still be lower.", "Its Eu has a moment of about 6 μB, which marks it as trivalent, or nearly so. The real trivalent ion has no moment in its ground state, since its orbital moment, which is left out here, cancels its spin. r²SCAN also puts its one empty majority-spin 4f level at or just above the Fermi level, which closes any real gap or makes it far too narrow.", "The magnetic order is undecided, since the lowest states are too close to rank with confidence.", "A distortion to a lower symmetry strains the crystal by up to 0.3%, which is averaged out in the structure that is given.", "The band gap is indirect, from a point near k = (0.54, −0.08, 0.39) to a point near k = (0.64, −0.29, 0.32). Both edges of the gap belong to the majority spin. The least direct gap within one spin lies at L. Here k is in the reciprocal axes of the conventional cell.", "Spin–orbit coupling changes the gap by at most a third, and on average narrows the direct gaps by under a third of the least one, so the bands are taken not to be inverted by it."]}, "run_times": {"relaxation_and_ground_state": ["r²SCAN single point, 5 runs (18 atoms, spin-polarised): from 41 s to 80 s (both of those: 108 k-points, light settings) on 4 vCPUs (AMD EPYC), summing to 4.4 min.", "r²SCAN single point, 3 runs (18 atoms, spin-polarised): from 27 s (108 k-points, light settings) to 45 s (500 k-points) on 16 vCPUs (AMD EPYC), summing to 1.9 min.", "r²SCAN relaxation, 2 runs (18 atoms, spin-polarised): 96 s (196 k-points, 6 steps) and 2.3 min (500 k-points, 5 steps) on 16 vCPUs (AMD EPYC).", "r²SCAN single point, 19 runs (spin-polarised): from 11 s (18 atoms, 75 k-points, light settings) to 57 s (36 atoms, 128 k-points) on 16 vCPUs (AMD EPYC), summing to 7.8 min.", "r²SCAN relaxation, 5 runs (spin-polarised): from 47 s (18 atoms, 384 k-points, 2 steps) to 1.8 min (36 atoms, 54 k-points, 5 steps) on 16 vCPUs (AMD EPYC), summing to 5.5 min.", "r²SCAN single point with band energies, 3 runs (18 atoms, spin-polarised): from 18 s (120 k-points, bands at 20 k-points) to 61 s (384 k-points, bands at 63 k-points) on 16 vCPUs (AMD EPYC), summing to 2.3 min.", "r²SCAN+SOC single point with band energies, 2 runs (18 atoms, 120 k-points): 35 min (bands at 20 k-points) and 50 min (with a search for the band edges over many further k-points) on 16 vCPUs (AMD EPYC).", "Together these used 29 vCPU-hours."]}}